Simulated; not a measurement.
{"formula": "CrVMo2O6", "space_group": "R3", "property": "a calculation that gave no result", "of": {"calculation": "magnetocrystalline anisotropy", "settings": {"functional": "r2SCAN", "self-consistent": false}}, "method": {"name": "magnetocrystalline anisotropy, for the crystal as relaxed in r²SCAN+U (U = 1 eV on Cr, 1 eV on V and 2.7 eV on Mo)", "program": "our DFT code"}, "notes": ["The remaining notes are on the crystal's structure and ground state.", "In r²SCAN+U, our DFT code puts Mo₂O₃, of which our lists have no measured sample, 0.2 eV per Mo below a mixture of Mo and MoO₂, with the metal at its fitted energy. VASP, whose U acts on other orbitals, puts it 0.1 eV above. So the energy of a reaction in which trivalent Mo changes its valence is unsure by a few tenths of an eV per Mo, which can bear on the energy above the hull.", "The gap in r²SCAN+U may be too narrow, but a U on Mo or W can also open a gap in a crystal that is really a metal.", "r²SCAN+U can choose the wrong magnetic order, or give one to a crystal that really has none."], "caution": "The crystal's structure or ground state is in some doubt; see the notes after the results.", "structure": {"cell": {"a": 5.167, "c": 14.234}, "sites": [["Cr", "3a", 0, 0, 0], ["V", "3a", 0, 0, 0.4971], ["Mo", "3a", 0, 0, 0.1941], ["Mo", "3a", 0, 0, 0.6923], ["O", "9b", 0.0112, 0.3705, 0.2615], ["O", "9b", 0.0219, 0.7051, 0.0935]], "relaxed_in": "r²SCAN+U (U = 1 eV on Cr, 1 eV on V and 2.7 eV on Mo)", "starting_structure": "a calculated one from the Alexandria database"}, "ground_state": {"method": "r²SCAN+U", "program": "our DFT code", "energy_above_hull_meV_per_atom": 29, "magnetic_order": "antiferromagnetic", "kind_of_order_is_decided_in_this_method": false}, "notes_on_the_results": {"notes": ["The anisotropy is not settled, since the spins' response to spin–orbit coupling comes out unstable. An unstable response may be the method's fault, or the calculated collinear order may be no minimum.", "The remaining notes are on the crystal's structure and ground state.", "The magnetic order is undecided, since the lowest states are too close to rank with confidence."]}, "run_times": {"this_calculation": ["Our DFT code, r²SCAN single point with force-theorem magnetic anisotropy, stopped by an error, 3 runs (20 atoms, 49 k-points, spin-polarised): 38 to 59 s each on 16 vCPUs (AMD EPYC), summing to 2.3 min."]}}